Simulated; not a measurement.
{"material": "amorphous SiO₂/largely crystalline HfO₂ with an oxide layer of Sm, at 3.6×10¹⁴ cations/cm²", "family": "thinner and thicker dipole layers between amorphous silica and largely crystalline hafnia", "design": {"dopant": "Sm", "codopant": null, "share": 50, "cations": 4}, "added_cations_1e14_per_cm2": {"Sm": 3.63}, "method": "Learned potentials made this structure. NEP89 quenched the two films, and PET-MAD relaxed them, and then, with every mass set to 25 u, melted the middle of the stack at 5000 K, held it at 3200 K for 4.5 ps, cooled it to 1400 K in 9 ps and then to 100 K, and relaxed it. r²SCAN in our DFT code at 500 eV (PAW, Γ point, dipole correction) then relaxed it for up to 12 steps, towards 0.12 eV/Å. Atoms tagged 0 stayed where the potentials put them, and those tagged 2 moved as one body. The undoped stacks' and crystalline oxides' values were calculated beforehand in our DFT code, with the same PAW files. A threshold shift is the vacuum step of a blank, which is the same stack with a layer of HfO₂, less this stack's. The learned potential is poor for open 4f shells, so it melted Y in place of Sm, and only the DFT relaxation tells the two apart. There Sm is trivalent, with its 4f electrons held in the core, so their levels are left out of the gap. The blank's layer has as many cations as this one. What HSE06 adds to the blank is taken from a blank with eight. No cell was tested for whether bonds still join the silica to the hafnia.", "check_against_measurements": "At this dose the method failed its check. With La, Al and Y, mean shifts from the blank were 0.165 V off, where predicting no shift gives 0.166, though the three came out in the measured order. From the stack with no layer, which wasn't the check's zero, they were 0.05 V off. The measured values were interpolated or scaled from other doses, and the other elements and quantities are unchecked at this one. No measured shift was compared for Sm.", "limits": "There is no silicon channel, gate metal or fixed charge, and the layer was put at the interface by hand. The potentials have no explicit long-range electrostatics. PET-MAD's energies favour large dipoles more than r²SCAN's do, so it probably exaggerates differences between layers. The slab's free faces can set its gap. The melt's height is fixed by an assumed volume for each oxide, which the added thickness mostly repeats.", "note": "This is one small glass. Its step scatters from glass to glass by 0.6 to 1.2 V, depending on the layer, so only the mean of many is a prediction. A state's shares are as our DFT code divides it among the atoms, and another division would give other shares.", "caution": "Some of these results are doubtful; see the notes after them.", "zero_of_the_shifts": "The blank only adds HfO₂ to HfO₂, which should shift nothing, yet its vacuum step lies 0.21 ± 0.05 V from that of the stack with no layer, for an unknown cause. So the zero of these shifts is unsure by about that much, and those from the blank were mostly more negative than the measured ones.", "threshold_shift_of_all_cells_V": {"mean": -0.344, "standard_error": 0.074, "cells": 128, "mean_from_the_stack_with_no_layer": -0.13}, "r2SCAN": {"vacuum_step_hafnia_less_silica_eV": -1.982, "slab_gap_eV": 3.936, "highest_filled_state_shares": {"O": 0.95, "Si": 0.04, "Hf": 0.0, "Sm": 0.01}, "lowest_empty_state_shares": {"O": 0.39, "Si": 0.0, "Hf": 0.6, "Sm": 0.0}, "threshold_shift_V": 0.103, "largest_force_left_eV_per_angstrom": 0.068, "dopants": {"Sm": {"effective_coordination_number": 4.6, "oxygen_bond_angstrom": 2.283, "share_of_its_oxygens_on_Si": 0.69, "share_of_its_oxygens_on_Hf": 0.44}}, "Si_O_Si_bridges": 42, "oxygens_on_one_Si": 12, "O_O_bonds": 0}, "structure_from_the_learned_potentials": {"cell_angstrom": [10.5, 10.5, 28.0], "elements": "O Si Si O O Si Si O O Si O O O O O O Si Si O O O O O Si O O O O O Si O O Si Si Si O O O O O Si O Si O O Si O Si O O O O O O Si Si Si O Si O Si O O O O O Si Si Si O O O O O Hf O O O O O Hf O Hf O Hf O O O O Hf O O O O O Hf O Hf Hf O Hf O O Hf Hf O O O O Hf O O Hf O O Hf Hf O Hf Hf O Hf Hf O O O Hf O O O O Hf O Hf O O Hf Hf O O O O O O O Sm Sm Sm O O O Sm O O", "tags": "1000100101101101111100110000111110100111001011001001100111001011001001112222122121212212112222211222212112121122122112121111112121122112221111111111111111", "positions_angstrom": [[1.93, 5.141, 13.189], [0.858, 0.258, 6.589], [0.683, 7.931, 6.241], [0.767, 7.976, 7.871], [7.177, 3.315, 15.095], [5.648, 7.048, 6.495], [1.409, 3.101, 6.654], [4.403, 5.805, 12.787], [6.904, 7.275, 5.443], [1.452, 1.912, 11.544], [8.382, 10.11, 11.683], [8.52, 2.298, 8.116], [5.862, 0.493, 12.137], [8.784, 1.316, 15.689], [2.857, 6.079, 7.96], [2.706, 10.11, 12.669], [5.193, 6.041, 14.222], [7.484, 1.745, 14.787], [0.342, 9.212, 12.246], [1.976, 8.913, 10.196], [10.346, 3.455, 6.395], [1.143, 9.414, 5.707], [1.209, 3.415, 10.742], [9.9, 10.061, 11.217], [4.306, 6.373, 5.839], [8.108, 4.556, 6.895], [7.948, 8.412, 7.528], [8.141, 2.042, 5.643], [6.383, 8.938, 9.53], [8.055, 2.978, 9.6], [8.804, 4.284, 13.242], [2.555, 5.966, 10.736], [5.913, 7.658, 10.508], [8.178, 8.204, 5.907], [7.366, 0.887, 11.909], [1.36, 10.481, 8.111], [1.685, 6.778, 5.713], [2.738, 1.692, 10.495], [7.634, 1.813, 10.585], [2.442, 7.653, 12.631], [8.206, 0.493, 6.197], [6.148, 6.028, 7.643], [7.925, 4.644, 14.5], [6.993, 0.261, 7.291], [8.93, 5.177, 15.65], [1.911, 8.956, 11.834], [1.627, 2.932, 8.241], [8.802, 3.104, 6.72], [9.99, 9.433, 9.721], [5.395, 8.51, 7.225], [6.852, 3.969, 9.146], [8.898, 4.166, 10.449], [4.792, 6.703, 9.736], [9.749, 0.4, 6.711], [2.838, 5.842, 6.366], [2.415, 3.07, 9.635], [8.566, 5.934, 10.45], [7.143, 6.609, 10.877], [6.639, 9.308, 7.96], [1.596, 1.596, 6.021], [2.881, 6.131, 12.33], [2.412, 4.269, 6.081], [5.288, 8.251, 11.835], [7.946, 1.595, 13.246], [9.667, 7.594, 5.717], [8.064, 9.692, 5.202], [3.526, 5.766, 9.431], [0.899, 9.18, 8.962], [7.376, 5.182, 8.212], [8.538, 6.099, 8.844], [9.814, 6.438, 11.266], [3.642, 4.109, 9.469], [4.509, 6.573, 20.987], [4.179, 8.322, 22.798], [3.03, 10.073, 22.372], [6.988, 4.823, 22.751], [0.103, 3.102, 17.243], [9.432, 8.326, 22.795], [7.03, 10.076, 20.792], [0.841, 10.356, 17.058], [0.366, 1.323, 21.265], [2.68, 3.695, 16.746], [5.623, 4.822, 21.273], [0.687, 6.544, 17.136], [3.033, 3.072, 22.369], [1.735, 4.828, 22.748], [5.37, 2.93, 17.2], [7.036, 6.567, 20.79], [5.59, 9.91, 17.239], [6.999, 10.15, 18.664], [4.506, 3.073, 20.979], [4.505, 10.075, 20.987], [9.757, 6.576, 20.982], [1.734, 1.323, 22.738], [9.431, 4.828, 22.798], [2.042, 10.183, 18.708], [3.088, 4.83, 18.911], [8.286, 6.573, 22.375], [5.621, 1.325, 21.276], [9.429, 1.319, 22.793], [8.284, 3.074, 22.38], [3.275, 6.541, 16.986], [1.781, 3.077, 20.785], [1.798, 3.171, 18.525], [4.383, 4.827, 17.304], [7.036, 3.073, 20.794], [3.222, 8.55, 18.438], [9.757, 3.077, 20.99], [0.64, 1.352, 19.154], [9.753, 1.212, 17.402], [9.751, 10.073, 20.977], [6.99, 8.322, 22.744], [9.776, 5.073, 17.394], [1.781, 10.07, 20.785], [1.785, 6.572, 20.785], [6.771, 3.015, 18.697], [7.069, 6.441, 18.65], [4.175, 1.327, 22.798], [4.503, 8.153, 16.754], [3.033, 6.572, 22.373], [4.476, 4.889, 15.159], [4.544, 1.103, 16.512], [2.045, 6.642, 18.619], [5.802, 6.479, 17.13], [0.58, 4.856, 19.122], [8.75, 6.991, 17.769], [0.372, 4.827, 21.271], [6.767, 5.73, 14.123], [1.738, 8.325, 22.742], [8.179, 1.586, 18.533], [0.689, 8.393, 19.031], [8.284, 10.072, 22.374], [6.987, 1.327, 22.753], [10.172, 8.386, 17.102], [6.268, 8.288, 19.162], [4.177, 4.819, 22.792], [0.37, 8.326, 21.267], [5.619, 8.324, 21.273], [5.726, 4.808, 19.125], [5.798, 1.251, 19.216], [6.105, 0.926, 15.113], [8.763, 9.767, 17.726], [3.106, 1.278, 18.113], [0.188, 8.708, 15.278], [0.152, 1.024, 11.163], [4.833, 9.62, 13.348], [2.752, 3.544, 14.586], [1.626, 10.222, 14.766], [3.257, 1.516, 15.087], [1.487, 2.278, 13.098], [4.96, 7.578, 14.748], [0.002, 4.65, 12.171], [3.533, 9.587, 15.676], [8.14, 4.545, 18.44]]}, "structure_after_r2SCAN": {"cell_angstrom": [10.5, 10.5, 28.0], "elements": "O Si Si O O Si Si O O Si O O O O O O Si Si O O O O O Si O O O O O Si O O Si Si Si O O O O O Si O Si O O Si O Si O O O O O O Si Si Si O Si O Si O O O O O Si Si Si O O O O O Hf O O O O O Hf O Hf O Hf O O O O Hf O O O O O Hf O Hf Hf O Hf O O Hf Hf O O O O Hf O O Hf O O Hf Hf O Hf Hf O Hf Hf O O O Hf O O O O Hf O Hf O O Hf Hf O O O O O O O Sm Sm Sm O O O Sm O O", "tags": "1000100101101101111100110000111110100111001011001001100111001011001001112222122121212212112222211222212112121122122112121111112121122112221111111111111111", "positions_angstrom": [[1.96, 5.298, 13.227], [0.858, 0.258, 6.589], [0.683, 7.931, 6.241], [0.767, 7.976, 7.871], [7.189, 3.364, 15.067], [5.648, 7.048, 6.495], [1.409, 3.101, 6.654], [4.447, 5.859, 12.798], [6.904, 7.275, 5.443], [1.462, 1.902, 11.528], [8.398, 10.124, 11.698], [8.52, 2.298, 8.116], [5.899, 0.621, 12.096], [8.829, 1.391, 15.684], [2.857, 6.079, 7.96], [2.685, 10.247, 12.547], [5.228, 6.119, 14.239], [7.517, 1.793, 14.788], [0.372, 9.222, 12.246], [1.996, 8.908, 10.167], [10.346, 3.455, 6.395], [1.143, 9.414, 5.707], [1.217, 3.41, 10.736], [9.909, 10.058, 11.212], [4.306, 6.373, 5.839], [8.108, 4.556, 6.895], [7.948, 8.412, 7.528], [8.141, 2.042, 5.643], [6.389, 8.964, 9.53], [8.09, 3.015, 9.588], [8.696, 4.317, 13.121], [2.563, 6.014, 10.762], [5.909, 7.692, 10.501], [8.178, 8.204, 5.907], [7.425, 0.936, 11.907], [1.36, 10.481, 8.111], [1.685, 6.778, 5.713], [2.755, 1.704, 10.486], [7.743, 1.861, 10.608], [2.55, 7.776, 12.629], [8.206, 0.493, 6.197], [6.148, 6.028, 7.643], [7.934, 4.685, 14.449], [6.993, 0.261, 7.291], [9.018, 5.172, 15.554], [1.943, 9.019, 11.788], [1.627, 2.932, 8.241], [8.802, 3.104, 6.72], [9.994, 9.421, 9.728], [5.395, 8.51, 7.225], [6.852, 3.969, 9.146], [8.927, 4.239, 10.382], [4.779, 6.742, 9.734], [9.749, 0.4, 6.711], [2.838, 5.842, 6.366], [2.422, 3.077, 9.625], [8.561, 5.999, 10.399], [7.129, 6.63, 10.852], [6.639, 9.308, 7.96], [1.596, 1.596, 6.021], [2.935, 6.232, 12.341], [2.412, 4.269, 6.081], [5.305, 8.303, 11.829], [8.009, 1.596, 13.265], [9.667, 7.594, 5.717], [8.064, 9.692, 5.202], [3.519, 5.796, 9.436], [0.899, 9.18, 8.962], [7.376, 5.182, 8.212], [8.52, 6.146, 8.8], [9.807, 6.551, 11.186], [3.634, 4.14, 9.496], [4.484, 6.634, 20.965], [4.153, 8.383, 22.776], [3.005, 10.134, 22.35], [6.962, 4.884, 22.729], [0.083, 3.147, 17.246], [9.406, 8.386, 22.773], [7.005, 10.137, 20.77], [0.778, 10.372, 17.045], [0.341, 1.384, 21.243], [2.675, 3.723, 16.738], [5.598, 4.883, 21.251], [0.645, 6.607, 17.109], [3.008, 3.133, 22.347], [1.71, 4.889, 22.726], [5.347, 2.993, 17.184], [7.011, 6.628, 20.768], [5.539, 9.943, 17.222], [6.948, 10.205, 18.647], [4.481, 3.134, 20.957], [4.479, 10.136, 20.965], [9.732, 6.637, 20.96], [1.709, 1.384, 22.716], [9.406, 4.889, 22.776], [1.992, 10.217, 18.683], [3.049, 4.877, 18.909], [8.261, 6.634, 22.353], [5.596, 1.386, 21.254], [9.404, 1.38, 22.771], [8.259, 3.135, 22.358], [3.224, 6.587, 16.983], [1.756, 3.138, 20.763], [1.772, 3.221, 18.501], [4.363, 4.901, 17.316], [7.011, 3.134, 20.772], [3.172, 8.59, 18.452], [9.732, 3.138, 20.968], [0.611, 1.397, 19.14], [9.724, 1.254, 17.424], [9.725, 10.134, 20.955], [6.964, 8.384, 22.722], [9.747, 5.12, 17.354], [1.756, 10.131, 20.762], [1.76, 6.633, 20.763], [6.741, 3.072, 18.674], [7.032, 6.5, 18.626], [4.15, 1.388, 22.775], [4.422, 8.216, 16.734], [3.008, 6.633, 22.351], [4.527, 4.977, 15.189], [4.546, 1.158, 16.525], [1.986, 6.69, 18.6], [5.754, 6.551, 17.137], [0.539, 4.924, 19.094], [8.698, 7.023, 17.714], [0.346, 4.888, 21.248], [6.802, 5.825, 14.162], [1.712, 8.386, 22.72], [8.133, 1.638, 18.521], [0.639, 8.446, 19.021], [8.259, 10.133, 22.352], [6.962, 1.388, 22.73], [10.098, 8.435, 17.073], [6.236, 8.347, 19.149], [4.152, 4.88, 22.77], [0.345, 8.387, 21.245], [5.594, 8.385, 21.251], [5.695, 4.867, 19.109], [5.749, 1.308, 19.186], [6.157, 0.966, 15.15], [8.706, 9.822, 17.721], [3.057, 1.314, 18.076], [0.03, 8.748, 15.237], [0.165, 1.015, 11.145], [4.819, 9.75, 13.364], [2.814, 3.592, 14.534], [1.477, 10.307, 14.664], [3.38, 1.518, 15.007], [1.466, 2.267, 13.09], [4.96, 7.642, 14.764], [0.026, 4.754, 12.158], [3.407, 9.6, 15.684], [8.089, 4.596, 18.36]]}, "notes_on_the_results": {"known_limit": "Where our DFT code holds a lanthanide's 4f shell in the core, it uses pslibrary's PAW files with an added f projector. That projector was set by agreement with VASP, so a repeat in VASP isn't wholly independent. "}, "run_times": ["melt and quench of 2 cells with the learned potential PET-MAD, 64 runs (154 atoms): 2,962 to 6,970 s each on 4 vCPUs (AMD EPYC).", "r²SCAN relaxation in our DFT code, 128 runs (154 atoms): 125 to 928 s each on 16 vCPUs (AMD EPYC, Intel Xeon).", "HSE06 single point in our DFT code, 4 runs (154 atoms): 391 to 704 s each on 16 vCPUs (AMD EPYC, Intel Xeon)."]}